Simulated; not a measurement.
{"formula": "Au4Zn2Sn3", "space_group": "C2/m", "property": "plasma frequency and Fermi velocity", "method": {"name": "r²SCAN", "program": "The DFT code and BoltzTraP2 26.3.1", "known_error": "In our tests on 28 metals, its plasma frequencies missed the measured ones by 13% in the median and were mostly too high, most of all in the magnets Fe and FeSn, at 1.7 and 2.6 times the measured."}, "notes": ["BoltzTraP2 interpolated the bands from 2393 irreducible k-points. The sums over the Fermi surface are at 300 K, without spin–orbit coupling. The plasma frequency is Drude's, unscreened. All electrons are taken to have one mean free path λ, which isn't calculated. Correlations that make electrons heavier are left out."], "structure": {"cell": {"a": 10.808, "b": 4.024, "c": 8.842, "beta": 101.68}, "sites": [["Au", "4i", 0.1175, 0, 0.6063], ["Au", "4i", 0.301, 0, 0.8964], ["Zn", "4i", 0.3616, 0, 0.1965], ["Sn", "2a", 0, 0, 0], ["Sn", "4i", 0.3841, 0, 0.618]], "relaxed_in": "r²SCAN", "starting_structure": "a calculated one from the Alexandria database"}, "values": {"plasma_frequency_eV": 5.75, "rms_fermi_velocity_1e5_m_per_s": 8.81, "resistivity_times_mean_free_path_1e-16_ohm_m2": 13.8, "lowest_plasma_frequency_eV": 4.64, "highest_plasma_frequency_eV": 6.49, "resistivity_times_mean_free_path_along_best_axis_1e-16_ohm_m2": 11.1, "resistivity_times_mean_free_path_along_worst_axis_1e-16_ohm_m2": 18.9}, "ground_state": {"method": "r²SCAN", "program": "dft", "energy_above_hull_meV_per_atom": 104, "magnetic_order": "none"}, "notes_on_the_results": {"notes": ["The plasma frequency is 6.49 eV along b, 5.96 at 4° from a and 4.64 at 4° from the normal to the ab plane, with a root mean square of 5.75. On their own k-mesh, these sums have 0.34 states per eV and atom at the Fermi level.", "The resistivity times λ is 11.1 × 10⁻¹⁶ Ω m² along b, 13.5 at 4° from a and 18.9 at 4° from the normal to the ab plane, with a harmonic mean of 13.8."]}, "run_times": {"this_property": ["r²SCAN single point with band energies, 8 runs (9 atoms, 240 k-points): from 15 s (bands at 128 k-points) to 29 s (bands at 853 k-points) on 16 vCPUs, summing to 2.8 min.", "BoltzTraP2, band interpolation and Boltzmann transport, 4 runs (9 atoms, 6 bands): from 11 s (128 irreducible k-points) to 44 s (2,393 irreducible k-points) on 4 vCPUs (AMD EPYC), summing to 80 s.", "Together these used 50 vCPU-minutes."]}}